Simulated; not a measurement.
{"film": "Mo", "face": "Mo(321)", "precursor": "MoOCl4", "co_reactants": ["N2H4"], "about": "A calculated cycle of thermal atomic layer deposition (ALD), in growth on one face of the film itself, so it says nothing of nucleation on another material. Its values are calculated, and use a measurement only where they say so. The precursor and the process may never have been tried, and volatility wasn't calculated. * marks an adsorbed species, (g) a gas and (s) a solid. Formulas show which atoms are joined, and no multiple bonds.", "caveat": "In rev-vdW-DF2's tests of this slab with Cl, CO and an adatom, a finer k-mesh than the energies' moved an energy of adsorption by up to 0.02 eV (0.9%), a wider cell (where the site was the same) by 0.010 eV (0.5%), and more held layers by 0.007 eV (0.4%), where the percentages are of those energies' mean size.", "series": ["Thermal ALD on Mo(321) with N2H4, in which the metal's precursor changes", "Thermal ALD on Mo(321) from MoOCl4, in which the co-reactant changes", "Thermal ALD from MoOCl4 and N2H4, in which the film or its face changes"], "conditions": "MoOCl4 at 10 Pa for 2 s, then N2H4 at 100 Pa for 10 s, each followed by 5 s in vacuum.", "method": {"slab": "The slab was cut from the crystal at rev-vdW-DF2's lattice (a = 3.149 Å), and is 8.2 Å thick, with its lowest 45% of atoms held. It has narrow (110) terraces, between close-packed steps.", "dft": "Plane-wave PAW DFT in our DFT code. Each adsorbed fragment and each step was calculated alone on a slab about 11 to 14 Å wide. Learned potentials proposed poses and paths, and rev-vdW-DF2 gave the structures and the adsorbates' harmonic vibrations. r²SCAN+rVV10, optB88-vdW and RPBE are single points on those. optB88-vdW is close kin to rev-vdW-DF2, so their agreement shows little. RPBE has no dispersion, and can leave a molecule unbound on those structures, which acts as a false barrier to its landing, so its kinetics means little for bulky precursors.", "network": "The steps were listed by rule: the loss of each ligand, the scissions of small fragments, chosen transfers of H and of ligands, and the ways to volatile products. A step outside that list may be faster. A metal complex or silane that any of our cycles doses is taken only in the pose in which it lands, even where a step makes it on the face. Some have a form that is lower by 0.2 to about 2 eV, so such a step can be far too slow.", "rates": "Harmonic transition-state theory, on the adsorbates' own modes less a saddle's lowest, with those under 50 cm⁻¹ raised to that, and ideal gases with their full entropy. There's no tunnelling, and equivalent paths count once. Diffusion and a molecule's landing in its adsorbed state are assumed to have no barrier. An atom joins or leaves a solid, with no barrier, as a bare adatom. On a flat face a lone one usually lies well above the solid, so the last ligand may leave more easily at a real step or island. A metal atom can also do so with one of the face's O, as at a kink, and in a further run with one halogen. Either can give etching, which may or may not be real. Where DFT's layers of a compound film's own elements, or of Al or Zn, gather into islands, atoms also pass straight between those and the solids, which can speed etching as well as growth, though a step's values are a lone adatom's. Other atoms first have to leave theirs.", "simulation": "Our own mean-field rate equations, with 15 sites a nm² and nothing fitted to measurements, ran from the clean face for up to 100 cycles. Residues can go on building up for thousands, so even a growth that isn't marked as still changing may later fall, or stop. By-products never return, one with a metal, Si or B but no C or H leaves no faster than its vapour pressure in that functional allows (where it isn't also a reactant, and the calculated solids and 100 Pa of O2 can make it up; RPBE's is often many powers of ten above the others', and can give false etching), and the face keeps its structure. In a cycle, residues stay on top and block the face, and a solid that their chemical potentials favour is only noted. The precursor was also run by itself, on the steps that all its cycles on this face share, and once more with its metal's carbides, nitrides, oxides and phosphides free to grow and one atomic layer of the film within reach. Any carbon of its own can also become graphite, with no barrier, in a third such run, and in no other. In those three its own O, and its N except on a nitride, are crowded as its other fragments are. No other solid has a surface of its own, so the model can miss the growth of an oxide that ends a real window. The cycles ended sooner only where they repeated exactly, or were very slow to integrate. Any others are marked as still changing if their deposit varied by over 5% plus 0.005 atoms a nm² in the last 30, unless they swing. A swing's mean can depend on the time steps. Bare foreign adatoms that are under 1e-20 a site name no solid, unless the face also holds islands of them, or bare carbon chains.", "crowding": "A fragment's binding weakens as in DFT's layers of it, or of one with the same two or more atoms other than H, and steeply beyond the densest, which a small cell can make too sharp for a large ligand. Any other, and NH3, is raised by the layer's spreading pressure times its van der Waals footprint, and if it's volatile by at most its binding. Any attraction in DFT's layers is left out, unless single atoms gather into islands. A gas with a calculated vapour pressure counts as volatile above 1e-4 Pa, a sharp switch that can itself start or stop the growth. Only this cycle's own layers lend their curves, so another cycle on this face may crowd the same fragment differently. A molecule that may lie on top of the layer takes almost no room, so one that evaporates slowly can pile up past a layer. A metal complex's saddle is raised as its reactants are, and any other by the mean of its two sides. There are no hydrogen bonds between unlike species, so NH3 and H2O are hindered too much. In 5678 of our rev-vdW-DF2 calculations of a fragment or a saddle in a layer of another, made after this rule was chosen, the mean rise was 0.52 eV, and 0.80 eV by this rule, whose mean error was 0.50 eV (77% of the rises' mean size). 40% of those layers were of O, CO, Cl or F, and 75% on pure metals. A full layer can jam, since a step's products need their whole size in it, which can give a false lack of growth. Growth can be very sensitive to those sizes: making one residue 7% smaller cut one cycle's a hundredfold, and giving fragments that differ only in H their own sizes, in place of one, moved some onsets by over 200 K, in several functionals alike. The model also assumes that H crowds only H, that bare metal atoms crowd only each other, that a co-reactant's own O, N, halogen, Si, B, Al or Zn species crowd only each other (but for O beside a halide or oxide precursor), and that all the rest crowd each other. In DFT's layers those groups do crowd each other. The assumption stands in for a real layer's defects and for reactions on top of it, so the groups' amounts can add up to more than a real face holds. One further run has a single group."}, "checks_against_measurements": ["This model missed our pass mark against published processes (70% of each outcome right, and temperatures within 50 K, better than guessing their median and 75% in order). So did an earlier version, whose cases guided its changes. It ran at its own doses, on flat faces, and is fitted to no case, but wasn't built blind to any. Growth counted, self-limited or not, at any temperature that the paper tried, unless one foreign solid stayed favoured. The figures are rev-vdW-DF2's. Its new cases are too few for a pass. Of 6 processes that grew the metal, it grew it in 3, but all of those are just old cases with one more dose. In 6 that grew an oxide or a nitride, it grew no metal, but nothing else either. For 7 precursors, its temperatures of decomposition were a mean 219 K from the published ones (42% of the absolute temperature; +162 K with its sign), or 120 K (23%; +40 K) if their carbon can become graphite, against 85 K for guessing their median. Many of the published ones are only upper bounds, and one is disputed. On the old cases, which are no test of the changes, it grew the metal in 19 of the 24 that did (RPBE in 4, and rev-vdW-DF2 in 2 if every adsorbate crowds every other), and wrongly in 3 of the 11 that didn't. It was off by 78 K (16%; +58 K) in 18 lowest reported temperatures of growth, against 47 K for guessing, and by 267 K (50%; +255 K) in 8 of decomposition, or 126 K (24%; +37 K) with graphite, against 86 K. Temperatures outside 50 to 650 °C count as those ends, and without graphite 9 of the 15 precursors didn't decompose below 650 °C. Most of the processes that grew the metal burn the ligands of Ru, Rh or Ir, and none confirms the model's growth from a chloride, or of a silicide or an aluminide.", "Against the tabulated enthalpies of 26 whole reactions of 12 precursors (halides, carbonyls and RuO₄), for each molecule of precursor, the mean absolute error was 1.57 eV (47% of the mean size) in rev-vdW-DF2, 1.59 (47%) in r²SCAN+rVV10, 1.94 (57%) in optB88-vdW and 1.76 (52%) in RPBE. Every one was too far uphill in every method, so the methods' spread doesn't show this error. VASP repeated three of them in all but RPBE, and was a further 0.05 to 0.36 eV uphill (2% to 13% of the error). In rev-vdW-DF2, 93 differences between them of over 0.3 eV (5.1 on average) were 15% off, and 95% had the right sign. So rev-vdW-DF2 missed our pass mark (0.5 eV and 15%). For 3 that burn two precursors' ligands, the mean absolute error was 5.53 eV (8.9% of the mean size) in rev-vdW-DF2, 4.46 (7.1%) in r²SCAN+rVV10, 5.67 (9.1%) in optB88-vdW and 4.88 (7.8%) in RPBE. So rev-vdW-DF2 missed our pass mark (the same).", "Against 15 barriers of small molecules on Ru, Rh, Ir and NiAl, derived from measurements (three are those of functionals that match molecular beams, one of them RPBE), the mean absolute error was 0.41 eV (46% of the mean size) in rev-vdW-DF2, 0.50 (55%) in r²SCAN+rVV10, 0.35 (39%) in optB88-vdW and 0.16 (18%) in RPBE. On average rev-vdW-DF2 put the 7 from the gas 0.56 eV (77%) too low, the 5 splittings on the surface 0.29 eV (31%) too low and the 3 recombinations 0.28 eV (22%) too high. In rev-vdW-DF2, 29 differences between them of over 0.2 eV (0.87 on average) were 58% off, and 86% had the right sign. So rev-vdW-DF2 missed our pass mark (0.2 eV and 25%, with differences under 50% off and 85% right in sign). RPBE met it. Trends between faces are barely tested. No measured case had a halogen, a precursor or a large ligand, or was on Mo or a silicide.", "Against 9 binding energies of H, O and small molecules on Ru, Rh and Ir, derived from measurements, the mean absolute error was 0.33 eV (29% of the mean size) in rev-vdW-DF2, 0.49 (43%) in r²SCAN+rVV10, 0.33 (29%) in optB88-vdW and 0.29 (25%) in RPBE. In rev-vdW-DF2, all of them were too strong. RPBE's error is mostly that of NH₃ and two alkanes, which it binds too weakly or not at all. In rev-vdW-DF2, 7 differences between them of over 0.2 eV (0.61 on average) were 25% off, and 100% had the right sign. So rev-vdW-DF2 missed our pass mark (0.2 eV and 25%, with differences under 50% off and 85% right in sign). Trends between faces are barely tested. No measured case had a halogen, a precursor or a large ligand, or was on Mo or a compound."], "this_network": {"fragments": 36, "steps": {"with a saddle": 45, "with no saddle on their lowest proposed path": 9, "with an estimated top": 6, "dropped, since a fragment of theirs falls apart by itself": 2}, "layers": 9}, "how_steps_are_given": "Each functional's list is the reaction energy and the barrier (electronic, in eV), and log10 of the rate constant per second at 200, 300 and 400 °C. All are for the bare face, and count from reactants that lie apart, so crowding changes them. A rate is the constant times each reactant's coverage, and a landing's is for one site at its dose's pressure. The bonds and the prefactor are rev-vdW-DF2's, and the prefactor goes with the electronic barrier at 300 °C. The lists of fastest steps rank only scissions, chosen transfers and desorption, and not additions or most other reverse steps, which may be faster.", "cycle": {"simulation": "rev-vdW-DF2's at 400 °C", "outcome": "no growth of Mo, with solid MoO2 favoured", "route": "A closed route for one unit of film, which doesn't run at any useful rate. It's pieced together from the commonest steps in any of that simulation's cycles, with a preference for taking up a co-reactant and for ordinary by-products.", "net": {"reaction": "MoOCl4(g) + 3/2 N2H4(g) → Mo(s) + 3/2 N2(g) + 4 HCl(g) + H2O(g)", "electronic energy, and free energy at 200, 300 and 400 °C with each gas at 1 bar, in eV": {"rev-vdW-DF2": [0.48, -2.67, -3.21, -3.76], "r²SCAN+rVV10": [0.6, -2.55, -3.1, -3.64], "optB88-vdW": [0.65, -2.5, -3.04, -3.59], "RPBE": [0.08, -3.07, -3.62, -4.16]}, "agreement": "The functionals agree on the sign at 300 °C, where they differ by up to 0.58 eV, or 18% of its mean size.", "by_other_methods": {"about": "Enthalpy at 298 K, partly from measurement. The gases and the solid's free atoms are in each method, in Gaussians, with rev-vdW-DF2's vibrations. The atoms condense by their elements' measured enthalpies of sublimation (CRC Handbook, 2000), and a compound forms from its elements in rev-vdW-DF2. It has no spin–orbit coupling, whose lowering of a heavy atom would put deposition further downhill. No rate or simulation uses it. Against the tabulated enthalpies of 12 reductions of gaseous halides and oxides by H₂, the mean absolute error was 0.46 eV (20% of the mean size) in ωB97M-V, 0.55 (23%) in ωB97M(2) and 0.35 (15%) in CCSD(T). So ωB97M-V missed our pass mark (0.5 eV and 15%). On the 26 reactions by which the slabs' methods were checked, the mean absolute error was 0.72 eV (21% of the mean size) in ωB97M-V, 0.85 (25%) in ωB97M(2) and 0.32 (9.4%) in CCSD(T). On the 3 that burn ligands, the mean absolute error was 1.68 eV (2.7% of the mean size) in ωB97M-V, 1.68 (2.7%) in ωB97M(2) and 0.32 (2.1%) in CCSD(T) (on the 1 that gave a value). No scored case had Rh or Ir.", "enthalpy_at_25_°C_eV": {"CCSD(T)": -2.38, "ωB97M-V": -2.42, "ωB97M(2)": -1.81}}}, "doses": [{"dose": "MoOCl4", "sum": "MoOCl4(g) + 4 H* → Mo(s) + 4 HCl(g) + O*", "steps": [{"step": "MoOCl4(g) → MoOCl4*", "rev-vdW-DF2": [-6.87, 0.0, 3.7, 3.7, 3.6], "r²SCAN+rVV10": [-7.59, 0.0, 3.7, 3.7, 3.6], "optB88-vdW": [-6.79, 0.0, 3.7, 3.7, 3.6], "RPBE": [-4.65, 0.0, 3.7, 3.7, 3.6]}, {"step": "MoOCl4* → MoOCl3* + Cl*, with no saddle by assumption", "note": "Many starts of MoOCl4* fell apart as they relaxed on the learned potential PET-MAD, so the simulation lets it split and rejoin with no saddle, beside any path that has one. DFT didn't test that.", "reaction_energy_eV": {"rev-vdW-DF2": -1.63, "r²SCAN+rVV10": -1.78, "optB88-vdW": -1.64, "RPBE": -1.75}}, {"step": "MoOCl3* → MoOCl* + 2 Cl*, with no saddle by assumption", "note": "Many starts of MoOCl3* fell apart as they relaxed on the learned potential PET-MAD, so the simulation lets it split and rejoin with no saddle, beside any path that has one. DFT didn't test that.", "reaction_energy_eV": {"rev-vdW-DF2": -1.45, "r²SCAN+rVV10": -1.51, "optB88-vdW": -1.47, "RPBE": -1.83}}, {"step": "MoOCl* → MoO* + Cl*", "rev-vdW-DF2": [-0.42, 0.11, 11.3, 11.5, 11.7], "r²SCAN+rVV10": [-0.52, 0.06, 11.9, 12.0, 12.0], "optB88-vdW": [-0.42, 0.13, 11.1, 11.4, 11.5], "RPBE": [-0.53, 0.13, 11.1, 11.3, 11.5], "bonds_at_the_saddle": "Mo–Cl 2.94 Å", "log10_prefactor": 12.5}, {"step": "MoO* → Mo(s) + O*, as at a kink, with no saddle by assumption", "reaction_energy_eV": {"rev-vdW-DF2": -0.34, "r²SCAN+rVV10": -0.37, "optB88-vdW": -0.3, "RPBE": -0.28}}, {"step": "HCl* → HCl(g)", "times": "4", "rev-vdW-DF2": [0.41, 0.41, 10.5, 11.2, 11.6], "r²SCAN+rVV10": [0.52, 0.52, 9.4, 10.2, 10.8], "optB88-vdW": [0.41, 0.41, 10.5, 11.2, 11.6], "RPBE": [-0.03, 0.0, 13.0, 13.1, 13.1], "log10_prefactor": 14.8}, {"step": "Cl* + OH* → HCl* + O*", "times": "4", "note": "Its lowest proposed path had no saddle. Any further barrier is the height of a pose on that path over the lowest one.", "rev-vdW-DF2": [1.99, 1.99, -6.7, -3.0, -0.5], "r²SCAN+rVV10": [2.15, 2.15, -8.3, -4.4, -1.6], "optB88-vdW": [2.03, 2.03, -7.1, -3.4, -0.8], "RPBE": [2.13, 2.13, -8.1, -4.2, -1.4], "log10_prefactor": 14.5}, {"step": "NH* + O* → OH* + N*", "times": "4", "rev-vdW-DF2": [0.52, 0.89, 4.6, 6.1, 7.1], "r²SCAN+rVV10": [0.54, 1.0, 3.4, 5.0, 6.2], "optB88-vdW": [0.51, 0.91, 4.4, 5.9, 6.9], "RPBE": [0.38, 0.94, 4.1, 5.6, 6.7], "bonds_at_the_saddle": "N–H 1.37 Å, H–O 1.20 Å", "log10_prefactor": 13.8}, {"step": "H* + N* → NH*", "times": "4", "rev-vdW-DF2": [0.26, 1.23, 0.4, 2.6, 4.2], "r²SCAN+rVV10": [0.31, 1.36, -1.1, 1.4, 3.2], "optB88-vdW": [0.27, 1.3, -0.4, 2.0, 3.7], "RPBE": [0.29, 1.32, -0.6, 1.8, 3.5], "bonds_at_the_saddle": "N–H 1.43 Å", "log10_prefactor": 13.4}]}, {"dose": "N2H4", "sum": "3/2 N2H4(g) + O* → 3/2 N2(g) + H2O(g) + 4 H*", "steps": [{"step": "N2H4(g) → N2H4*", "times": "3/2", "rev-vdW-DF2": [-1.87, 0.0, 5.2, 5.1, 5.1], "r²SCAN+rVV10": [-2.05, 0.0, 5.2, 5.1, 5.1], "optB88-vdW": [-1.85, 0.0, 5.2, 5.1, 5.1], "RPBE": [-1.14, 0.0, 5.2, 5.1, 5.1]}, {"step": "N2H4* + O* → NH2NH* + OH*", "times": "3/2", "rev-vdW-DF2": [-0.36, 0.42, 9.0, 9.6, 10.0], "r²SCAN+rVV10": [-0.39, 0.51, 8.1, 8.8, 9.3], "optB88-vdW": [-0.37, 0.42, 9.0, 9.6, 10.0], "RPBE": [-0.37, 0.52, 8.0, 8.7, 9.2], "bonds_at_the_saddle": "N–H 1.44 Å, H–O 1.13 Å", "log10_prefactor": 13.3}, {"step": "NH2NH* → NHNH* + H*", "times": "1/4", "rev-vdW-DF2": [-0.76, 0.8, 6.8, 8.0, 8.8], "r²SCAN+rVV10": [-0.84, 0.83, 6.5, 7.7, 8.6], "optB88-vdW": [-0.76, 0.88, 5.9, 7.2, 8.2], "RPBE": [-0.65, 0.94, 5.3, 6.7, 7.7], "bonds_at_the_saddle": "N–H 1.35 Å", "log10_prefactor": 15.0}, {"step": "NH2NH* → NH2N* + H*", "times": "5/4", "rev-vdW-DF2": [-0.66, 0.85, 6.1, 7.4, 8.3], "r²SCAN+rVV10": [-0.74, 0.89, 5.7, 7.1, 8.0], "optB88-vdW": [-0.63, 0.95, 5.1, 6.5, 7.6], "RPBE": [-0.6, 0.99, 4.6, 6.2, 7.3], "bonds_at_the_saddle": "N–H 1.35 Å", "log10_prefactor": 14.9}, {"step": "NHNH* → 2 NH*", "times": "1/4", "rev-vdW-DF2": [-2.38, 0.18, 11.8, 12.1, 12.2], "r²SCAN+rVV10": [-2.6, 0.2, 11.5, 11.8, 12.1], "optB88-vdW": [-2.38, 0.16, 12.0, 12.2, 12.4], "RPBE": [-2.37, 0.19, 11.7, 11.9, 12.2], "bonds_at_the_saddle": "N–N 1.77 Å", "log10_prefactor": 13.6}, {"step": "NH2N* → NHN* + H*", "times": "5/4", "rev-vdW-DF2": [-0.56, 1.05, 4.0, 5.6, 6.8], "r²SCAN+rVV10": [-0.58, 1.15, 2.9, 4.7, 6.0], "optB88-vdW": [-0.59, 1.08, 3.6, 5.3, 6.5], "RPBE": [-0.42, 1.25, 1.9, 3.9, 5.3], "bonds_at_the_saddle": "N–H 1.38 Å", "log10_prefactor": 14.8}, {"step": "NHN* → N2* + H*", "times": "5/4", "rev-vdW-DF2": [-0.95, 0.62, 7.8, 8.7, 9.4], "r²SCAN+rVV10": [-1.06, 0.62, 7.8, 8.7, 9.3], "optB88-vdW": [-0.93, 0.72, 6.8, 7.9, 8.6], "RPBE": [-0.96, 0.68, 7.1, 8.2, 8.9], "bonds_at_the_saddle": "N–H 1.35 Å", "log10_prefactor": 14.1}, {"step": "N2* → N2(g)", "times": "3/2", "rev-vdW-DF2": [1.91, 1.91, -3.3, 0.2, 2.6], "r²SCAN+rVV10": [2.03, 2.03, -4.6, -0.9, 1.7], "optB88-vdW": [1.79, 1.79, -2.1, 1.2, 3.5], "RPBE": [0.99, 0.99, 6.4, 8.2, 9.5], "log10_prefactor": 17.0}, {"step": "NH* + O* → OH* + N*", "times": "1/2", "values": "as above"}, {"step": "2 OH* → H2O* + O*", "note": "Its lowest proposed path had no saddle. Any further barrier is the height of a pose on that path over the lowest one.", "rev-vdW-DF2": [0.94, 0.94, 3.2, 4.7, 5.8], "r²SCAN+rVV10": [1.05, 1.05, 2.0, 3.7, 4.9], "optB88-vdW": [0.99, 0.99, 2.7, 4.3, 5.4], "RPBE": [1.0, 1.23, -0.4, 1.7, 3.2], "log10_prefactor": 13.0}, {"step": "H2O* → H2O(g)", "rev-vdW-DF2": [0.85, 0.85, 6.8, 8.2, 9.1], "r²SCAN+rVV10": [0.98, 0.98, 5.4, 7.1, 8.2], "optB88-vdW": [0.85, 0.85, 6.8, 8.2, 9.2], "RPBE": [0.47, 0.47, 10.8, 11.5, 12.0], "log10_prefactor": 15.7}, {"step": "2 N* → N2*", "times": "1/4", "rev-vdW-DF2": [1.49, 1.7, -5.1, -2.0, 0.3], "r²SCAN+rVV10": [1.68, 1.91, -7.3, -3.8, -1.3], "optB88-vdW": [1.53, 1.74, -5.5, -2.3, 0.0], "RPBE": [1.61, 1.84, -6.6, -3.2, -0.8], "bonds_at_the_saddle": "N–N 1.72 Å", "log10_prefactor": 13.0}]}]}, "competing_reactions": {"fastest_steps_of_each_reactant_and_ligand": {"MoOCl4*": [{"step": "MoOCl4* → MoOCl3* + Cl*", "note": "In DFT further bonds parted beyond its top.", "rev-vdW-DF2": [-1.63, 0.08, 12.0, 12.1, 12.2], "r²SCAN+rVV10": [-1.78, 0.06, 12.2, 12.3, 12.4], "optB88-vdW": [-1.64, 0.08, 12.0, 12.1, 12.2], "RPBE": [-1.75, 0.05, 12.2, 12.3, 12.4], "bonds_at_the_saddle": "Mo–Cl 2.98 Å", "log10_prefactor": 12.8}, {"step": "MoOCl4* → MoCl4* + O*", "note": "Its top isn't a converged saddle, but is held where a learned potential's was. In DFT further bonds parted beyond its top.", "rev-vdW-DF2": [-0.59, 0.28, 9.6, 10.1, 10.5], "r²SCAN+rVV10": [-0.71, 0.32, 9.2, 9.8, 10.2], "optB88-vdW": [-0.64, 0.26, 9.8, 10.2, 10.6], "RPBE": [-0.64, 0.18, 10.7, 11.0, 11.2], "log10_prefactor": 12.6}, {"step": "MoOCl4* → MoOCl4(g)", "rev-vdW-DF2": [6.87, 6.87, -54.7, -42.1, -33.3], "r²SCAN+rVV10": [7.59, 7.59, -62.4, -48.5, -38.7], "optB88-vdW": [6.79, 6.79, -53.9, -41.4, -32.7], "RPBE": [4.65, 4.65, -31.1, -22.6, -16.7], "log10_prefactor": 18.3}], "N2H4*": [{"step": "N2H4* → 2 NH2*", "rev-vdW-DF2": [-3.47, 0.15, 12.5, 12.8, 12.9], "r²SCAN+rVV10": [-3.73, 0.21, 12.0, 12.3, 12.5], "optB88-vdW": [-3.52, 0.12, 12.9, 13.0, 13.1], "RPBE": [-3.5, 0.12, 12.9, 13.1, 13.1], "bonds_at_the_saddle": "N–N 1.69 Å", "log10_prefactor": 14.1}, {"step": "N2H4* + O* → NH2NH* + OH*", "values": "as above"}, {"step": "N2H4* → NH2NH* + H*", "rev-vdW-DF2": [-1.14, 0.6, 8.3, 9.1, 9.7], "r²SCAN+rVV10": [-1.24, 0.65, 7.8, 8.7, 9.3], "optB88-vdW": [-1.15, 0.66, 7.7, 8.6, 9.2], "RPBE": [-1.03, 0.81, 6.0, 7.2, 8.1], "bonds_at_the_saddle": "N–H 1.36 Å", "log10_prefactor": 14.3}, {"step": "N2H4* → N2H4(g)", "rev-vdW-DF2": [1.87, 1.87, -2.3, 1.0, 3.3], "r²SCAN+rVV10": [2.05, 2.05, -4.2, -0.6, 1.9], "optB88-vdW": [1.85, 1.85, -2.1, 1.1, 3.4], "RPBE": [1.14, 1.14, 5.5, 7.5, 8.8], "log10_prefactor": 17.4}]}, "the_precursor_alone": {"about": "One dose and purge of the precursor on the clean face at 400 °C, in rev-vdW-DF2's simulation.", "gases_given_off_less_taken_up_per_nm2": {"MoOCl4(g)": -270, "MoOCl3(g)": 250, "Cl2(g)": 130, "MoCl4(g)": 17, "MoO2Cl2(g)": 0.084}, "left_on_each_nm2": {"O*": 19}, "doubt": "For its gases to leave at 400 °C, the model's crowding has to weaken their binding: MoOCl3's by at least 3.7 eV, Cl2's by at least 4.3 eV and MoCl4's by at least 3.4 eV. On a real face they may stay, or react in another way.", "one_of_its_routes": "MoOCl4(g) → MoOCl3(g) + 1/2 Cl2(g)", "steps": [{"step": "MoOCl4(g) → MoOCl4*", "values": "as above"}, {"step": "MoOCl4* → MoOCl3* + Cl*, with no saddle by assumption", "values": "as above"}, {"step": "MoOCl3* → MoOCl3(g)", "rev-vdW-DF2": [6.45, 6.45, -48.6, -36.8, -28.6], "r²SCAN+rVV10": [6.96, 6.96, -54.1, -41.3, -32.4], "optB88-vdW": [6.35, 6.35, -47.6, -36.0, -27.8], "RPBE": [4.37, 4.37, -26.4, -18.5, -13.0], "log10_prefactor": 19.9}, {"step": "2 Cl* → Cl2(g)", "times": "1/2", "note": "No minimum was found for Cl2*, whose pieces stand for it.", "rev-vdW-DF2": [6.57, 6.57, -53.7, -41.7, -33.2], "r²SCAN+rVV10": [7.18, 7.18, -60.2, -47.0, -37.8], "optB88-vdW": [6.62, 6.62, -54.3, -42.1, -33.6], "RPBE": [5.96, 5.96, -47.2, -36.3, -28.6], "log10_prefactor": 16.1}]}, "by_thermodynamics": {"about": "Each reactant's most favourable overall reaction by itself or with the film, whatever its rate, among the calculated solids and this network's gases, by rev-vdW-DF2's free energy at 300 °C.", "MoOCl4": {"reaction": "3/2 Mo(s) + MoOCl4(g) → 2 MoCl2(s) + 1/2 MoO2(s)", "electronic energy, and free energy at 200, 300 and 400 °C with each gas at 1 bar, in eV": {"rev-vdW-DF2": [-2.94, -1.76, -1.53, -1.3], "r²SCAN+rVV10": [-3.42, -2.24, -2.01, -1.78], "optB88-vdW": [-3.24, -2.06, -1.83, -1.6], "RPBE": [-1.34, -0.16, 0.08, 0.31]}, "agreement": "The functionals disagree on the sign at 300 °C, where they differ by up to 2.09 eV, or 153% of its mean size."}, "N2H4": {"reaction": "4 Mo(s) + N2H4(g) → 2 Mo2N(s) + 2 H2(g)", "electronic energy, and free energy at 200, 300 and 400 °C with each gas at 1 bar, in eV": {"rev-vdW-DF2": [-2.49, -3.43, -3.52, -3.62], "r²SCAN+rVV10": [-2.29, -3.23, -3.32, -3.42], "optB88-vdW": [-2.59, -3.53, -3.63, -3.73], "RPBE": [-1.28, -2.22, -2.32, -2.42]}, "agreement": "The functionals agree on the sign at 300 °C, where they differ by up to 1.31 eV, or 41% of its mean size."}}, "decomposition_in_the_gas": {"method": "Single points in Gaussian bases in our DFT code, on PBE0-D3(BJ) structures, for the single steps that a search with the learned potential OrbMol-v2 found likeliest. Saddles have transition-state theory's rates, and bonds that break without one a ceiling, from rejoining at every collision. The rates are for 10 Pa of the vapour in 100 Pa of N2, and are forward ones alone, so less is lost where the products rejoin. Surfaces, chains and routes of several steps aren't counted, and can be far faster. Against 5 measured rates of silanes' and aluminium alkyls' eliminations at high pressure, the rates were off by a mean factor of 18.1 in ωB97M-V, 19.8 in PBE0-D3(BJ) and 86.0 in r²SCAN-D4. As free-energy barriers, in ωB97M-V, 8 differences between them of over 0.2 eV (0.68 on average) were 29% off, and 100% had the right sign. So ωB97M-V missed our pass mark (tenfold, with differences under 50% off and 85% right in sign). No transition metal's rate was checked, nor the slowing at low pressure. These rates aren't in the simulation.", "MoOCl4": {"fastest_at_400_°C": "MoOCl4 → MoOCl3 + Cl", "log10 of a ceiling on the calculated channels' forward rate per second at 200, 300 and 400 °C": {"ωB97M-V": [-3.8, -0.9, 1.0], "PBE0-D3(BJ)": [-5.6, -2.3, -0.1], "r²SCAN-D4": [-8.2, -4.3, -1.8], "ωB97M(2)": [-5.7, -2.4, -0.2], "CCSD(T)": [-4.7, -1.6, 0.4]}}, "N2H4": {"fastest_at_400_°C": "N2H4 → 2 NH2", "doubts": ["The total lacks N2H4 → NHNH + H2, which has no rate but may be faster."], "log10 of a ceiling on the calculated channels' forward rate per second at 200, 300 and 400 °C": {"ωB97M-V": [-16.7, -11.6, -8.0], "PBE0-D3(BJ)": [-16.1, -11.1, -7.6], "r²SCAN-D4": [-13.5, -9.0, -5.9], "ωB97M(2)": [-16.8, -11.7, -8.1], "CCSD(T)": [-15.6, -10.7, -7.3]}}}}, "simulated_growth": {"about": "Simulated every 25 °C. Growth is the metal's atoms a nm² in the last cycle, and counts from 0.15. It's unlimited, as in chemical vapour deposition, if it's over 30 or if a dose of the precursor by itself still deposits over a quarter as much after 200 to 1,900 s of it, on the shared steps, which lack any traps or routes that this cycle's add. That deposit may then still be changing, by tenfold or more. What one reactant deposits otherwise is named at about that share, and etching is a net loss of the metal. Such rates assume an endless supply of gas. Self-limited growth needn't be saturated, since the cycle may clear the residues that stop a reactant by itself. A window is where growth is self-limited, the metal's share of the deposit is within 9 at.% of the film's, the precursor doesn't go on depositing with its residues, and no foreign solid is named. One is named only if it's favoured at the end of every dose (in unlimited growth, of the precursor's), among the elements and the incomplete set of compounds, nearly all binary, that were calculated. The face also has to hold over one atom a nm² of each of its foreign elements, even if only in whole ligands, so a solid may be favoured within a window too. Of several, the one that gains most for each of its atoms is named, though another may be more stable. All four functionals put every checked deposition from a halide, a carbonyl or RuO4 too far uphill, by about half of its enthalpy's mean size, so a lack of growth, or etching, may be false even where they agree.", "doubt": "In the model all sites are alike, and each fragment and top has the best place that was found, so on this face every site can act as the step's edge, and the terraces have no paths of their own. MoO3 leaves as fast as its vapour pressure in the model allows at 625 °C in rev-vdW-DF2. That rate is an upper bound, and the pressure can be several powers of ten off, so any etching, onset or end of growth there is unsure. Up to 400 °C the film is etched as MoOCl3 in only some functionals (225 to 400 °C in RPBE), so that may be their error. Up to 400 °C the film is etched as MoO2Cl2 in only some functionals (200 °C in RPBE), so that may be their error. Near or below the simulated amounts of N* and O*, DFT's layers rebuild the face or react, so their saturation is unsure, and a real face may go on reacting.", "rev-vdW-DF2": {"outcomes": {"50 to 100 °C": "no growth of Mo, with solid MoCl2 favoured", "125 to 625 °C": "no growth of Mo, with solid MoO2 favoured", "650 °C": "etching"}, "°C": [100, 150, 200, 250, 300, 350, 400], "Mo in a cycle": [0, 0, 0, 0, 0, 0, 0], "Mo from the precursor alone": [0, 0, 0, 0, 0, 0, 0], "at_400_°C_where_the_cycles_give_no_growth": {"left_on_each_nm2": {"O*": 22, "N*": 7.5}}}, "r²SCAN+rVV10": {"outcomes": {"50 to 650 °C": "no growth of Mo, with solid MoO2 favoured"}, "°C": [100, 150, 200, 250, 300, 350, 400], "Mo in a cycle": [0, 0, 0, 0, 0, 0, 0], "Mo from the precursor alone": [0, 0, 0, 0, 0, 0, 0], "at_400_°C_where_the_cycles_give_no_growth": {"left_on_each_nm2": {"O*": 22, "N*": 7.7}}}, "optB88-vdW": {"outcomes": {"50 to 75 °C": "no growth of Mo, with solid MoCl2 favoured", "100 to 550 °C": "no growth of Mo, with solid MoO2 favoured", "575 to 650 °C": "etching"}, "°C": [100, 150, 200, 250, 300, 350, 400], "Mo in a cycle": [0, 0, 0, 0, 0, 0, 0], "Mo from the precursor alone": [0, 0, 0, 0, 0, 0, 0], "at_400_°C_where_the_cycles_give_no_growth": {"left_on_each_nm2": {"O*": 22, "N*": 7.4}}}, "RPBE": {"outcomes": {"50 to 125 °C": "no growth of Mo, with solid MoCl2 favoured", "150 to 175 °C": "no growth of Mo, with solid Mo4O11 favoured", "200 to 650 °C": "etching"}, "°C": [100, 150, 200, 250, 300, 350, 400], "Mo in a cycle": [0, 0, -1.4, -2.5, -3.9, -33000, -32000], "Mo from the precursor alone": [0, 0, 0, 0, 0, -33000, -32000], "at_175_°C_where_the_cycles_give_no_growth": {"left_on_each_nm2": {"O*": 16, "N*": 9.3, "H*": 0.18}}}, "rev-vdW-DF2, if every adsorbate crowds every other": {"50 to 100 °C": "no growth of Mo, with solid MoCl2 favoured", "125 to 625 °C": "no growth of Mo, with solid MoO2 favoured", "650 °C": "etching"}, "rev-vdW-DF2, if a metal atom can join or leave the film with one halogen, as at a kink": {"50 to 100 °C": "no growth of Mo, with solid MoCl2 favoured", "125 to 575 °C": "no growth of Mo, with solid MoO2 favoured", "600 to 650 °C": "etching"}}, "one_simulated_cycle": {"about": "Cycle 37 of rev-vdW-DF2's simulation at 400 °C, on each nm². Only the largest amounts are given.", "doses": [{"dose": "MoOCl4", "gases_given_off_less_taken_up": {"N2(g)": 0.093}, "left_after_its_purge": {"O*": 22, "N*": 7.3}}, {"dose": "N2H4", "gases_given_off_less_taken_up": {"H2(g)": 8800, "N2H4(g)": -4400, "N2(g)": 4400}, "left_after_its_purge": {"O*": 22, "N*": 7.5}}]}, "simulated_window_up_to_400_°C": {"rev-vdW-DF2": "none", "r²SCAN+rVV10": "none", "optB88-vdW": "none", "RPBE": "none", "agreement": "No functional has one.", "rev-vdW-DF2, if every adsorbate crowds every other": "none", "rev-vdW-DF2, if a metal atom can join or leave the film with one halogen, as at a kink": "none"}}